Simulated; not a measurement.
{"formula": "Cu2CdSiSe2S2", "space_group": "C2", "property": "band gap", "method": {"name": "HSE06, without phonons or spin–orbit coupling, but for the values that name the coupling", "program": "dft", "known_error": "In our tests on 80 compounds of Cu or Ag, HSE06 missed the measured gap by 0.35 eV on average, and was usually too narrow."}, "values": {"band_gap_eV": 1.87, "gap_type": "direct", "valence_top_at": "Γ", "conduction_bottom_at": "Γ", "least_direct_gap_eV": 1.87, "band_gap_with_spin_orbit_eV": 1.86}, "structure": {"cell": {"a": 11.878, "b": 5.59, "c": 5.598, "beta": 117.18}, "sites": [["Cu", "4c", 0.2503, 0, 0.2791], ["Cd", "2a", 0, 0.497, 0], ["Si", "2b", 0, 0.018, 0.5], ["Se", "4c", 0.1342, 0.7866, 0.8547], ["S", "4c", 0.1269, 0.2277, 0.4059]], "relaxed_in": "r²SCAN", "starting_structure": "a calculated one from the Open Quantum Materials Database"}, "ground_state": {"method": "r²SCAN", "program": "dft", "energy_above_hull_meV_per_atom": 12, "band_gap_eV": 1.07, "magnetic_order": "none"}, "notes_on_the_results": {"notes": ["The gap with spin–orbit coupling is HSE06's, less the 0.01 eV that the coupling takes from the gap in r²SCAN on this structure."]}, "run_times": {"this_property": ["HSE06 single point with band energies (8 atoms, 5×5×5 k-mesh, bands at 2 k-points): 3.6 min on 16 vCPUs (Intel Xeon).", "r²SCAN+SOC single point with band energies (8 atoms, 60 k-points, with a search for the band edges): 70 s on 16 vCPUs (AMD EPYC).", "Together these used 77 vCPU-minutes.", "Of these, the runs added for a study of the band edges with spin–orbit coupling used 19 vCPU-minutes."]}}